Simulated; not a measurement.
{"formula": "FeSO4", "space_group": "Pnma", "property": "relaxed structure and ground state", "method": {"name": "optB88-vdW", "program": "VASP 6.6.1", "in_general": "The crystal is relaxed with density functional theory in VASP, a plane-wave PAW code, using optB88-vdW, a nonlocal van der Waals functional, with spin. DFT starts from a learned potential's guess (PET-MAD or PET-OMat) where that lies near the starting structure, and from the starting structure too where the guess goes far. A few collinear magnetic orders are tried wherever a moment survives, and the relaxation keeps the starting symmetry unless such an order lowers it. All this is at 0 K, for perfectly ordered crystals, without zero-point energy, spin–orbit coupling or a Hubbard U. VASP gives the energies, forces and stresses, and our own optimiser moves the atoms and the cell, with the stress corrected for the finite cutoff.", "caveats": ["This functional's exchange is a GGA's, which makes a magnetic insulator's gap far too narrow, or closes it. In our test rev-vdW-DF2 gave NiCl₂ 1.0 eV, where HSE06 gave 4.2."]}, "notes": ["This functional's exchange is a GGA's, which makes a magnetic insulator's gap far too narrow, or closes it. In our test rev-vdW-DF2 gave NiCl₂ 1.0 eV, where HSE06 gave 4.2."], "values": {"volume_Å3_per_atom": 11.9, "density_g_per_cm3": 3.53, "formation_energy_eV_per_atom": -1.325, "band_gap_eV": 0.3, "least_direct_gap_eV": 0.3, "magnetic_order": "antiferromagnetic", "net_spin_moment_μB_per_formula_unit": 0.0, "largest_atomic_spin_moment_μB": 3.31}, "structure": {"cell": {"a": 8.765, "b": 6.771, "c": 4.813}, "sites": [["Fe", "4a", 0, 0, 0], ["S", "4c", 0.1778, 0.25, 0.4753], ["O", "4c", 0.1227, 0.25, 0.7701], ["O", "4c", 0.3509, 0.25, 0.4633], ["O", "8d", 0.1249, 0.0669, 0.3359]], "relaxed_in": "optB88-vdW", "starting_structure": "a measured one from the Crystallography Open Database", "before_relaxation": {"space_group": "Pnma", "cell": {"a": 8.704, "b": 6.801, "c": 4.787}, "sites": [["Fe", "4a", 0, 0, 0], ["S", "4c", 0.1782, 0.25, 0.4766], ["O", "4c", 0.1222, 0.25, 0.7681], ["O", "4c", 0.3496, 0.25, 0.4686], ["O", "8d", 0.1259, 0.0708, 0.3377]]}}, "measured": ["Measured at an unlisted temperature: a = 8.704 Å, b = 6.801 Å and c = 4.787 Å (Weil, Acta Crystallographica E, 2007; COD 2216658). The relaxed volume is 0.8% larger. In the measured cell, the relaxed fractional coordinates put every atom within 0.03 Å of its measured place."], "notes_on_the_results": {"notes": ["Relaxed FeSO₄: space group Pnma, 24 atoms in the primitive cell, 11.90 Å³ per atom, 3.53 g/cm³", "Neighbours: Fe has 6 O (2 at 2.00, 2 at 2.15 and 2 at 2.29 Å) [FeO₆ octahedron, uneven bonds, angles 75 to 105°]. S has 4 O (2 at 1.48, 1 at 1.50 and 1 at 1.52 Å). O1 has 1 S at 1.50 Å and 2 Fe at 2.29 Å. O2 has 1 S at 1.52 Å and 2 Fe at 2.15 Å. O3 has 1 S at 1.48 Å and 1 Fe at 2.00 Å (S–O–Fe 136°). The shortest Fe–Fe distance is 3.39 Å.", "Formation energy: −1.325 eV per atom, from ferromagnetic bcc Fe (space group Im-3m), orthorhombic S₈ (space group Fddd) and O₂ molecules.", "Magnetism: antiferromagnetic, with no net moment. Spins are parallel out to 4.81 Å, and opposed in all of the Fe–Fe pairs at 5.00 Å and in none at 5.88 Å. The spins form alternating (100) layers, 4.4 Å apart. The moments within atomic spheres, whose radii are about 0.4 of each atom's shortest bond and so grow with it, are Fe ±3.31, O1 ±0.05, O2 ±0.05, O3 ±0.04 μB.", "No state is clearly lower than this one, of those found from 13 collinear starts. On the structure relaxed from parallel spins, rougher runs with fewer k-points give the states these energies in meV per Fe, by the share of Fe–Fe pairs that are opposed: none at 3.39 Å, all at 4.81 Å and half at 5.00 Å, −13.1; this order (none at 3.39 Å, none at 4.81 Å and all at 5.00 Å), −10.9; none at 3.39 Å, none at 4.81 Å and half at 5.00 Å, −5.7; all at 3.39 Å, none at 4.81 Å and none at 5.00 Å, −5.5; parallel, 0. With the full k-points, and relaxed only where that promised a gain, this state lies 10.9 meV per Fe below parallel spins. Relaxing this order promised next to no gain, so its structure is the one to which the parallel start relaxed. The list leaves out further states, from −4.0 up.", "Band gap (optB88-vdW): 0.30 eV, direct, at the zone-boundary point k = (0, 0, 0.5). The valence bands are as high at the zone-boundary point k = (0.5, 0, 0.5), to within 0.01 eV. Here k is in the reciprocal axes of the conventional cell."]}, "run_times": {"this_calculation": ["VASP, optB88-vdW single point, 20 runs: from 59 s (24 atoms, 36 k-points, light settings) to 20 min (48 atoms, 48 k-points, spin-polarised) on 32 vCPUs, summing to 2.4 h.", "The learned potential PET-OMat, finite-difference Hessian to precondition DFT's relaxation (24 atoms): 9 s on 4 vCPUs (Intel Xeon).", "VASP, optB88-vdW relaxation (24 atoms, 36 k-points, spin-polarised, 4 steps): 9.9 min on 32 vCPUs (AMD EPYC).", "VASP, optB88-vdW single point with band energies (24 atoms, 96 k-points, bands at 137 k-points, spin-polarised): 21 min on 32 vCPUs (Intel Xeon).", "Together these used 94 vCPU-hours."]}}